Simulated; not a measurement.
{"material": "Hf0.5Zr0.5O2 with Sc on 6.25% of the cation sites and compensating vacancies on 1.56% of the O sites, as a (001) film at +1% biaxial strain", "series": ["Hf0.5Zr0.5O2 with 2 X on cation sites and 1 anion vacancy, in a cell of 32 formula units, as a (001) film at +1% strain: the element X changes", "Hf0.5Zr0.5O2 with 2 Sc on cation sites and 1 anion vacancy, in a cell of 32 formula units, as a (001) film: the strain changes", "Fluorite oxides with 2 Sc on cation sites and 1 anion vacancy, in a cell of 32 formula units, as a (001) film at +1% strain: the host changes"], "method": "Plane-wave PAW DFT in our DFT code, with static nuclei, in a neutral periodic cell of 32 formula units, Hf15Zr15Sc2O63. Structures were searched with the learned potential PET-MAD, which also proposed the steps, and relaxed on r²SCAN+rVV10's forces at the k-point (¼, ¼, ¼). Values in r²SCAN, PBEsol and LDA are each relaxed again in that functional, on its own lattice, and HSE06's are single points on the r²SCAN+rVV10 structures. Energies, gaps and charges are taken on four k-points that include Γ, after a search for lower electronic states, which also tries spin in the main method, and in the others if the gap is narrow. A gap is between the last filled and the first empty level there, a defect's included. The smooth cutoff is centred at 570 eV, or 510 eV in HSE06. The film is a bulk cell with no surfaces, whose plane is held at this strain from the same composition's stress-free polar phase (positive is tensile). It can stretch and shear out of that plane. The polar phase's long axis is a, its polar and spacer layers alternate along b, and its polar axis is c. Space groups are those of the pure oxides. Each phase was tested for a plateau by relaxing its atoms further, towards 0.001 eV/Å, and then its cell if they moved, and any fall of over 0.5 meV per formula unit was kept. The cations are in one fixed quasi-random arrangement. Coordinations are Hoppe's effective ones, with their weighted bond lengths. PET-MAD tried each compensating vacancy or guest anion on each site in turn, separately in each stress-free phase. The search for the tetragonal phase leans against forms in which Hf and Zr lose their eighth bond, and of two searches for a sevenfold phase, one that keeps it whole is preferred to one that half collapses. Each rival phase is clamped to the same plane, in the lowest of the orientations that fit it best. The polar phase has the film's named orientation, and is listed again in its own lowest one, which is the fair match for its rivals. Lattices are in the first one's axes. The orientations that are tried follow the pure phase's shape and symmetry, so with dopants or vacancies an untried one can lie lower. The other methods keep the main one's orientations, which needn't be their lowest, as the functionals differ in how far they favour a denser one. A phase that wasn't found may last in an orientation that fits less well. Two cells' levels are lined up by the mean electrostatic potential at their O atoms. There is no vibrational, surface or interface energy.", "known_errors": ["The checks against measurements give mean differences, for r²SCAN+rVV10 unless another method is named. Our marks were set beforehand. A value's is in brackets, and changes between compositions or stresses have to be within 50% of their size, with 80% going the right way.", "The polar phase's lattice constants, against measured ones of HfO2 with Ce, Y or Zr and of ZrO2: 0.6% off on 16 values (mark 1%). This met our marks.", "The HSE06 gap, against a film of Hf0.5Zr0.5O2: 6% too high on 1 value (mark 10%). This met our marks.", "The tetragonal phase's energy over the monoclinic's at 0 K, against the heats of that change in hot HfO2 and ZrO2: 28% too high on 2 values (mark 30%); the change is 98% off. This missed our marks.", "Whether the dopants with which one lab found a high remanent polarisation (Y, La, Sr, Ba, Nd, Sm and Er) favour polar over monoclinic HfO2, at 6.25%, more than those with a low one (Al, Ga, In, Mg, Co and Ni): 42 of 42 pairs go the right way. This met our marks. The order within either group wasn't tested.", "Which way HfO2's phases move with more Y, Sr, Ba, Mg or Ce, against experiment: 5 of 6 go the right way. This met our marks. The wrong one is Mg's.", "Other dopants weren't checked, nor the effects of vacancies or strain.", "VASP's r²SCAN+rVV10 differs by 6% on 23 energies (of 36 meV per formula unit on average).", "In undoped crystals, on 33 energies (of 47 meV per formula unit on average), the differences from the RPA are 6% for r²SCAN+rVV10, 33% for r²SCAN, 13% for PBEsol, 35% for LDA and 50% for HSE06.", "A doped cell's stress-free phases are searched twice, the second time harder. So a lower form may remain.", "Another quasi-random arrangement of the dopants changed 84 energies between phases by 24% on average, and 28 meV per formula unit at most."], "energy_over_the_polar_phase_meV_per_formula_unit": {"monoclinic (P2₁/c)": {"r²SCAN+rVV10": -37.2, "r²SCAN": -49.6, "PBEsol": -53.1, "LDA": -43.5, "HSE06": -58.4, "methods_agree_on_the_sign": "yes"}, "antipolar orthorhombic (Pbca)": {"r²SCAN+rVV10": -17.7, "r²SCAN": -13.2, "PBEsol": -15.1, "LDA": -17.7, "HSE06": -9.4, "methods_agree_on_the_sign": "yes"}, "best-oriented polar": {"r²SCAN+rVV10": -5.6, "r²SCAN": -5.5, "PBEsol": -5.2, "LDA": -5.1, "HSE06": -4.6, "methods_agree_on_the_sign": "yes"}}, "lowest_of_these": {"r²SCAN+rVV10": "monoclinic", "r²SCAN": "monoclinic", "PBEsol": "monoclinic", "LDA": "monoclinic", "HSE06": "monoclinic"}, "changes": {"from": "Hf0.5Zr0.5O2 with Sc on 6.25% of the cation sites and compensating vacancies on 1.56% of the O sites, as a (001) film at 0% biaxial strain", "the monoclinic (P2₁/c) phase's energy over that of the polar phase in the film's named orientation, in meV per formula unit": {"r²SCAN+rVV10": -4.3, "r²SCAN": -3.1, "PBEsol": -4.6, "LDA": -5.8, "HSE06": -3.8, "methods_agree_on_the_sign": "yes"}, "the antipolar orthorhombic (Pbca) phase's energy over that of the polar phase in the film's named orientation, in meV per formula unit": {"r²SCAN+rVV10": -5.5, "r²SCAN": -4.8, "PBEsol": -5.3, "LDA": -5.8, "HSE06": -4.0, "methods_agree_on_the_sign": "yes"}, "the best-oriented polar phase's energy over that of the polar phase in the film's named orientation, in meV per formula unit": {"r²SCAN+rVV10": -5.6, "r²SCAN": -5.5, "PBEsol": -5.2, "LDA": -5.1, "HSE06": -4.6, "methods_agree_on_the_sign": "yes"}, "the polar phase's gap, in eV": {"r²SCAN+rVV10": -0.02, "r²SCAN": -0.01, "PBEsol": -0.01, "LDA": -0.01, "HSE06": -0.02, "methods_agree_on_the_sign": "too close to tell"}, "the polar phase's last filled and first empty levels, in eV": {"HSE06": [-0.02, -0.03]}}, "phases": {"polar orthorhombic (Pca2₁)": {"search": "PET-MAD relaxed 17 starts, of which 17 kept this phase, and r²SCAN+rVV10 refined 1.", "r²SCAN+rVV10": {"a_b_c_A": [5.293, 5.09, 5.044], "angles_deg": [89.8, 89.8, 90.0], "volume_per_cation_site_A3": 33.97, "by_element": {"Sc": {"coordination": 6.1, "bond_A": 2.144, "bader_charge_e": 2.12}, "Hf": {"coordination": 6.7, "bond_A": 2.136, "bader_charge_e": 2.73}, "Zr": {"coordination": 6.6, "bond_A": 2.148, "bader_charge_e": 2.69}, "O": {"coordination": 3.4, "bond_A": 2.142, "bader_charge_e": -1.36}}, "mean_anion_shifts_from_fluorite_A": {"tetragonal_along_a": 0.351, "polar_along_c": 0.263, "antipolar_along_c": 0.263}, "mean_stress_in_the_plane_GPa": 4.4, "rms_shift_from_the_pure_phase_A": 0.08}, "r²SCAN": {"a_b_c_A": [5.309, 5.101, 5.059], "angles_deg": [89.8, 89.8, 90.0]}, "PBEsol": {"a_b_c_A": [5.285, 5.084, 5.035], "angles_deg": [89.8, 89.8, 90.0]}, "LDA": {"a_b_c_A": [5.239, 5.046, 4.991], "angles_deg": [89.8, 89.8, 90.0]}, "gap_eV": {"r²SCAN+rVV10": 3.86, "r²SCAN": 3.94, "PBEsol": 3.48, "LDA": 3.44, "HSE06": 5.01}, "lowest_sites_found": [{"what": "anion vacancy", "bonded_sites": ["Hf", "Sc", "Zr"], "nearest_dopant_A": 2.0}]}, "monoclinic (P2₁/c)": {"search": "PET-MAD relaxed 22 starts, of which 22 kept this phase, and r²SCAN+rVV10 refined 4.", "r²SCAN+rVV10": {"a_b_c_A": [5.293, 5.09, 5.231], "angles_deg": [99.0, 90.0, 90.0], "volume_per_cation_site_A3": 34.8, "by_element": {"Sc": {"coordination": 6.2, "bond_A": 2.137, "bader_charge_e": 2.12}, "Hf": {"coordination": 6.7, "bond_A": 2.132, "bader_charge_e": 2.72}, "Zr": {"coordination": 6.7, "bond_A": 2.144, "bader_charge_e": 2.68}, "O": {"coordination": 3.4, "bond_A": 2.138, "bader_charge_e": -1.35}}, "mean_stress_in_the_plane_GPa": 3.3}, "r²SCAN": {"a_b_c_A": [5.309, 5.101, 5.26], "angles_deg": [99.2, 90.0, 90.0]}, "PBEsol": {"a_b_c_A": [5.285, 5.084, 5.239], "angles_deg": [99.4, 90.0, 90.0]}, "LDA": {"a_b_c_A": [5.239, 5.046, 5.192], "angles_deg": [99.3, 90.0, 90.0]}, "gap_eV": {"r²SCAN+rVV10": 3.95, "r²SCAN": 4.0, "PBEsol": 3.53, "LDA": 3.48, "HSE06": 5.08}, "last_filled_and_first_empty_levels'_shifts_from_the_polar_phase_eV": {"HSE06": [-0.06, 0.01]}, "lowest_sites_found": [{"what": "anion vacancy", "bonded_sites": ["Hf", "Sc", "Zr"], "nearest_dopant_A": 2.0}]}, "antipolar orthorhombic (Pbca)": {"search": "PET-MAD relaxed 18 starts, of which 18 kept this phase, and r²SCAN+rVV10 refined 2.", "r²SCAN+rVV10": {"a_b_c_A": [5.293, 5.09, 4.981], "angles_deg": [89.9, 90.4, 90.0], "volume_per_cation_site_A3": 33.55, "by_element": {"Sc": {"coordination": 6.3, "bond_A": 2.149, "bader_charge_e": 2.12}, "Hf": {"coordination": 6.8, "bond_A": 2.137, "bader_charge_e": 2.73}, "Zr": {"coordination": 6.7, "bond_A": 2.149, "bader_charge_e": 2.69}, "O": {"coordination": 3.4, "bond_A": 2.142, "bader_charge_e": -1.36}}, "mean_stress_in_the_plane_GPa": 3.0}, "r²SCAN": {"a_b_c_A": [5.309, 5.101, 4.995], "angles_deg": [89.8, 90.4, 90.0]}, "PBEsol": {"a_b_c_A": [5.285, 5.084, 4.975], "angles_deg": [89.8, 90.4, 90.0]}, "LDA": {"a_b_c_A": [5.239, 5.046, 4.936], "angles_deg": [89.9, 90.4, 90.0]}, "gap_eV": {"r²SCAN+rVV10": 3.98, "r²SCAN": 4.07, "PBEsol": 3.6, "LDA": 3.56, "HSE06": 5.14}, "last_filled_and_first_empty_levels'_shifts_from_the_polar_phase_eV": {"HSE06": [-0.1, 0.03]}, "lowest_sites_found": [{"what": "anion vacancy", "bonded_sites": ["Hf", "Sc", "Zr"], "nearest_dopant_A": 2.0}]}, "tetragonal (P4₂/nmc)": {"search": "PET-MAD relaxed 1 start, of which 0 kept this phase, and r²SCAN+rVV10 refined 1.", "not_found": "In r²SCAN+rVV10 it relaxed to a structure nearer to the polar phase. It ended 0.08 Å rms from the pure polar phase, with 0 atoms over 0.7 Å from its sites, and 6% of the way to another variant of it. That end lies at +1.3 meV per formula unit from the polar phase."}, "non-polar orthorhombic (Pbcn)": {"search": "PET-MAD relaxed 2 starts, of which 0 kept this phase, and r²SCAN+rVV10 refined 1.", "not_found": "In r²SCAN+rVV10 it relaxed to a structure nearer to the polar phase. It ended 0.08 Å rms from the pure polar phase, with 0 atoms over 0.7 Å from its sites, and 5% of the way to the antipolar phase. That end lies at -3.1 meV per formula unit from the polar phase."}, "best-oriented polar": {"search": "PET-MAD relaxed 18 starts, of which 18 kept this phase, and r²SCAN+rVV10 refined 2.", "r²SCAN+rVV10": {"a_b_c_A": [5.293, 5.09, 5.015], "angles_deg": [89.8, 90.3, 90.0], "volume_per_cation_site_A3": 33.78, "by_element": {"Sc": {"coordination": 6.2, "bond_A": 2.141, "bader_charge_e": 2.12}, "Hf": {"coordination": 6.7, "bond_A": 2.133, "bader_charge_e": 2.73}, "Zr": {"coordination": 6.6, "bond_A": 2.145, "bader_charge_e": 2.69}, "O": {"coordination": 3.4, "bond_A": 2.138, "bader_charge_e": -1.36}}, "mean_stress_in_the_plane_GPa": 2.5}, "r²SCAN": {"a_b_c_A": [5.309, 5.101, 5.029], "angles_deg": [89.8, 90.3, 90.0]}, "PBEsol": {"a_b_c_A": [5.285, 5.084, 5.008], "angles_deg": [89.8, 90.3, 90.0]}, "LDA": {"a_b_c_A": [5.239, 5.046, 4.968], "angles_deg": [89.8, 90.3, 90.0]}, "gap_eV": {"r²SCAN+rVV10": 3.89, "r²SCAN": 3.97, "PBEsol": 3.51, "LDA": 3.47, "HSE06": 5.04}, "last_filled_and_first_empty_levels'_shifts_from_the_polar_phase_eV": {"HSE06": [-0.01, 0.02]}}}, "r²SCAN+rVV10_structure_of_the_polar_phase": {"cell_A": [[10.587, 0.0, 0.0], [0.0, 10.181, 0.0], [0.028, 0.042, 10.087]], "fractional_positions": {"Sc": "0.0154 0.0046 0.0028; 0.2229 0.5299 0.2621", "Hf": "0.0163 0.0099 0.4972; 0.9826 0.2398 0.7496; 0.0162 0.5074 0.5025; 0.9830 0.7445 0.2485; 0.2652 0.2437 0.4990; 0.2659 0.7436 0.5015; 0.5016 0.2356 0.2595; 0.4857 0.2414 0.7504; 0.5127 0.5082 0.9983; 0.5134 0.5094 0.4973; 0.4819 0.7396 0.2484; 0.7346 0.0093 0.7523; 0.7677 0.2408 0.9992; 0.7690 0.2420 0.5010; 0.7669 0.7412 0.9981", "Zr": "0.9867 0.2433 0.2460; 0.0171 0.5075 0.0022; 0.9834 0.7437 0.7530; 0.2331 0.0100 0.2501; 0.2312 0.0050 0.7460; 0.2572 0.2324 0.9819; 0.2349 0.5073 0.7481; 0.2633 0.7420 0.9988; 0.5152 0.0072 0.0036; 0.5156 0.0047 0.5025; 0.4857 0.7408 0.7502; 0.7410 0.0059 0.2497; 0.7335 0.5099 0.2493; 0.7342 0.5070 0.7500; 0.7667 0.7426 0.5009", "O": "0.1398 0.1465 0.1235; 0.1170 0.1468 0.3740; 0.1336 0.1443 0.6218; 0.1151 0.1431 0.8698; 0.0843 0.4050 0.1761; 0.1807 0.4110 0.4330; 0.0653 0.4085 0.6802; 0.1842 0.4079 0.9285; 0.1282 0.6532 0.1267; 0.1122 0.6491 0.3784; 0.1367 0.6430 0.6253; 0.1145 0.6396 0.8755; 0.0669 0.9129 0.1868; 0.1854 0.9131 0.4321; 0.0654 0.9088 0.6745; 0.1819 0.9064 0.9243; 0.3855 0.1405 0.1255; 0.3692 0.1094 0.3737; 0.3864 0.1102 0.6237; 0.3651 0.1016 0.8725; 0.4247 0.3480 0.4132; 0.3171 0.3389 0.6772; 0.4270 0.3429 0.9275; 0.3813 0.6033 0.1257; 0.3642 0.6138 0.3765; 0.3856 0.6063 0.6240; 0.3650 0.6075 0.8743; 0.3211 0.8478 0.1748; 0.4336 0.8416 0.4281; 0.3183 0.8404 0.6773; 0.4344 0.8407 0.9302; 0.6405 0.1431 0.1287; 0.6213 0.1416 0.3803; 0.6371 0.1446 0.6285; 0.6124 0.1436 0.8786; 0.5560 0.4062 0.1756; 0.6768 0.4038 0.4245; 0.5647 0.4069 0.6742; 0.6793 0.4067 0.9284; 0.6317 0.6433 0.1244; 0.6123 0.6423 0.3741; 0.6343 0.6407 0.6236; 0.6152 0.6427 0.8753; 0.5649 0.9130 0.1840; 0.6846 0.9090 0.4309; 0.5670 0.9098 0.6813; 0.6813 0.9101 0.9317; 0.8865 0.1096 0.1239; 0.8680 0.1085 0.3752; 0.8856 0.1060 0.6236; 0.8608 0.1113 0.8715; 0.8188 0.3452 0.1759; 0.9308 0.3440 0.4274; 0.8173 0.3410 0.6769; 0.9334 0.3411 0.9283; 0.8835 0.6065 0.1254; 0.8639 0.6069 0.3751; 0.8862 0.6077 0.6259; 0.8630 0.6053 0.8757; 0.8154 0.8380 0.1781; 0.9325 0.8437 0.4276; 0.8149 0.8414 0.6813; 0.9301 0.8389 0.9301"}}, "run_times": ["one phase's search with PET-MAD, and its r²SCAN+rVV10 relaxations in our DFT code, 5 runs (95 atoms): 687 to 1,662 s each on 4 vCPUs (AMD EPYC).", "one phase's search with PET-MAD, and its r²SCAN+rVV10 relaxations in our DFT code, 5 runs (95 atoms): 828 to 2,273 s each on 8 vCPUs (AMD EPYC).", "tighter r²SCAN+rVV10 relaxations of the phases in our DFT code, 5 runs (95 atoms): 56 to 329 s each on 8 vCPUs (AMD EPYC, Intel Xeon).", "one phase's r²SCAN+rVV10 relaxations in our DFT code as a clamped film, with starts and steps from PET-MAD, 6 runs (95 atoms): 159 to 462 s each on 8 vCPUs (AMD EPYC).", "r²SCAN+rVV10 single points in our DFT code, with a search for lower electronic states and Bader charges (95 atoms): 3,337 s on 8 vCPUs (Intel Xeon).", "the phases, bands and saddle relaxed again in r²SCAN, in our DFT code, with steps from PET-MAD (95 atoms): 5,844 s on 8 vCPUs (Intel Xeon).", "tighter r²SCAN relaxations of the phases in our DFT code (95 atoms): 254 s on 8 vCPUs (AMD EPYC).", "r²SCAN single points in our DFT code, with a search for lower electronic states (95 atoms): 1,043 s on 8 vCPUs (Intel Xeon).", "the phases, bands and saddle relaxed again in PBEsol, in our DFT code, with steps from PET-MAD (95 atoms): 2,822 s on 8 vCPUs (AMD EPYC).", "tighter PBEsol relaxations of the phases in our DFT code (95 atoms): 224 s on 8 vCPUs (AMD EPYC).", "PBEsol single points in our DFT code, with a search for lower electronic states (95 atoms): 122 s on 8 vCPUs (AMD EPYC).", "the phases, bands and saddle relaxed again in LDA, in our DFT code, with steps from PET-MAD (95 atoms): 2,916 s on 8 vCPUs (Intel Xeon).", "tighter LDA relaxations of the phases in our DFT code (95 atoms): 527 s on 8 vCPUs (Intel Xeon).", "LDA single points in our DFT code, with a search for lower electronic states (95 atoms): 234 s on 8 vCPUs (Intel Xeon).", "HSE06 single points in our DFT code, with a search for lower electronic states (95 atoms): 4,463 s on 16 vCPUs (Intel Xeon).", "HSE06 single points in our DFT code, with a search for lower electronic states (95 atoms): 126 s on one H100."]}